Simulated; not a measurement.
{"title": "Selective deposition: binding and first reactions of BuCHCH₂ [1-hexene] on bare Ru(0001)", "notation": "A star marks what is bound to the surface.", "series": [{"series": "Selective deposition: BuCHCH₂ [1-hexene] on each surface", "what_changes": "the surface"}, {"series": "Selective deposition: each inhibitor on bare Ru(0001)", "what_changes": "the inhibitor"}], "method": {"slab": "The slab was cut from the bulk crystal, with 4 atomic layers. The lowest 2 are held at the bulk's places. For this record DFT relaxed all but the 32 held atoms of the slab's 64 (Ru₆₄), in a periodic cell of 10.79 by 10.79 Å at 120° (1.01 nm²) that is 27.5 Å high.", "dft": "Plane-wave PAW DFT, with a cutoff of 510 eV (around which the plane waves fade out), a 3×3 mesh of k-points shifted from Γ by 0.5 and 0.5 of a step, Gaussian smearing of 0.2 eV and a dipole correction. Each gas is one molecule in a box, at the same cutoff. Structures were converged on r²SCAN+rVV10's own forces, to 0.03 eV/Å unless a doubt says otherwise, by our optimiser, in which a learned potential only chooses the next point. Each energy is then a single point with a search for lower electronic states, magnetic ones included. The values in optB88-vdW, rev-vdW-DF2 and RPBE are such single points on r²SCAN+rVV10's structures, and not those methods' own minima or saddles. RPBE has no dispersion term, so can put a state that dispersion binds, as it does a large adsorbed molecule, far too high.", "search_for_poses": "Poses of the whole molecule were proposed by the learned potential PET-MAD-S 1.6.0 and another learned potential, from 240 starts and by brief heating. DFT relaxed 6 of the lowest. The bound state is the lowest that stayed whole, of those and of the reactions' own starts, and a lower one may exist.", "search_for_reactions": "The sorts of reaction were chosen by rule, from the molecule's groups and the face's sites. Each was searched with the potential PET-MAD (PET-MAD-S 1.6, learned from r²SCAN without spin), with D3(BJ) added, from many docked starts at a few sites of each kind and from the lowest poses, by climbing from half-made bonds and by driving them. DFT followed the likeliest paths of the likeliest sorts, going by their tops and by how firmly their products are held. A product is its own path's, and a lower one may lie at another site. A saddle has a negative curvature in DFT, and was followed down on both sides. No barrier was searched for between the gas, the bound state and a path's own start. A lower path, or another reaction altogether, may exist.", "warnings": "The optimiser's points go through the program's interface for dynamics, which can warn of a trajectory's energy whenever the search jumps to an unrelated structure. A real change of electronic state at a given structure shows against its single point, and is then listed as a doubt.", "states": "All of these are r²SCAN+rVV10's, unless a key names another method. An atom's number is its place in the cell, and a bonded neighbour is any atom within about 1.3 times the sum of the covalent radii, which at a saddle can be a mere contact. Energies count from the surface before the step, with any arriving gas far away. An imaginary wavenumber is from DFT's curvature along a direction that the optimiser's model gave, so its size is a lower limit. Where a molecule has no bound empty level, its LUMO is a state of its box. A d band's centre is taken from 10 eV below the Fermi level to 5 eV above. The dipole is the whole cell's, and is positive where its positive end is on top. Lists of vibrations hold the other atoms still, and so can give a smaller imaginary one. Positions are those of the molecule and the atoms that hold it, with the vacuum along +z."}, "known_errors": ["This method's transition states missed our check against measurements: r²SCAN+rVV10 put 18 of 19, mostly of small molecules on silicon and metals, lower against the gas than experiments do, and was off by 0.38 eV on average (76% of their mean size, or 3.7 decades in a rate at 250 °C), and rev-vdW-DF2 by 0.30 eV (59%). A second check judged r²SCAN+rVV10's mean errors by pass marks that we fixed beforehand. Its measurements are mostly of small molecules, and its desorptions mostly of weakly bound ones, near 200 K. The 55 free-energy barriers to desorption from metals were 22% off, mostly too high, which passes, but is no better than guessing one value for all (rev-vdW-DF2 was 30% off, mostly too low, and misses). Without Au and Ag r²SCAN+rVV10's error is 32%, which would miss. The 31 on bare oxides and graphite were 18% off, which passes (rev-vdW-DF2 was 29% off, and misses). The 20 prefactors of desorption were 1.5 decades off, mostly too high, which only just passes, but is no better than guessing one value for all. The 16 free-energy barriers to a first reaction on metals were 26% off, mostly too low, which misses (rev-vdW-DF2 was 26% off, mostly too low, and misses). The 14 free-energy barriers to a layer's decomposition on metals were 51% off, mostly too high, which misses, and is no better than guessing one value for all (rev-vdW-DF2 was 50% off, and misses). The worst was four times too high, in a perfect layer that left its fragments no free site, and 3 more layers gave no value. The 10 chances that a precursor reacts at a collision were 4.2 decades off, too high in 8, which misses, and is no better than guessing one value for all (rev-vdW-DF2 was 4.0 decades off, too high in 8, and misses). About half of those references are our estimates from the dose that saturates a face, whereas the calculation is for its best site. The 12 chances that H₂ or CH₄ reacts at a collision with a metal were 1.6 decades off, too high in 12, which passes (rev-vdW-DF2 was 1.0 decades off, too high in 10, and passes). The 43 full layers' densities were 27% off, which misses. On metals the outcome was right for 42 of 43 molecules that react on heating, and 18 of 27 that leave whole, which misses. Another 5 of its slowest cases hadn't ended. No rate was checked for a precursor of Mo, Ru or Hf, on a native oxide, or for any precursor on a layer.", "In r²SCAN+rVV10, 39 bound states moved by 0.02 eV on average (1% of the binding), and by 0.2 eV at most. The tops of 34 fastest reactions moved by 0.11 eV (11% of the barrier): four were lower by 0.1 to 0.5 eV, and three were higher, the worst by 0.8 and 1.2 eV. Once a slower reaction's top fell by 0.5 eV, which made it the fastest. Both searches share their potentials and their rules for sites, so they can miss the same path.", "Outside the rates, energies are electronic ones, extrapolated to no smearing, with no zero-point, thermal or entropy terms and no spin–orbit coupling. They hold for this slab and coverage, and the slab's size wasn't varied for this case.", "The face is one ideal slab, without steps, defects or impurities other than any that its description names, and it carries one such molecule in each cell.", "These are calculated steps on ideal slabs, and no forecast of whether or where a film grows, even where the methods agree. A rule that we built on such steps called 22 of 50 published cases of selective deposition rightly (44%), where always saying “no selectivity” gets 25."], "binding": {"value": {"quantity": "adsorption energy, which is negative where it binds. With its sign turned it's the barrier to desorption, if none lies in the way of adsorption", "eV": {"r²SCAN+rVV10": -2.16, "optB88-vdW": -1.66, "rev-vdW-DF2": -1.77, "RPBE": -0.04}, "agreement": "The slab's 3 methods with dispersion agree on the sign, and span 0.50 eV, or 23% of r²SCAN+rVV10's value. RPBE, without dispersion, has the same sign as r²SCAN+rVV10."}, "relaxed_poses_above_the_lowest_in_r²SCAN+rVV10_eV": "0.00, 0.01, 0.02, 0.18, 0.21, 0.24. These are the relaxations' own energies, before any search for a lower magnetic state.", "held_by": "4 bonds between its C and the face's Ru", "shortest_distances_Å": {"its C to the face's Ru": 2.14}, "its_most_stretched_bond": "C–C, by 10%", "states": {"the surface alone": {"bonded_neighbours_Å": {"Ru59": "9 Ru at 2.57 to 2.70"}, "bader_charges_e": {"Ru59": -0.06}, "work_function_eV": 5.15, "d_band_centres_from_the_fermi_level_eV": {"Ru59": -1.65}, "dipole_e_Å": 0.02}, "the free molecule": {"bonded_neighbours_Å": {"C65": "H71 1.08, H72 1.08, C66 1.33", "C66": "H73 1.09, C65 1.33, C67 1.49"}, "bader_charges_e": {"C65": -0.05, "C66": -0.03}, "homo_lumo_gap_eV": {"r²SCAN+rVV10": 5.89}}, "the bound molecule": {"bonded_neighbours_Å": {"Ru59": "C66 2.14, C65 2.19, 9 Ru at 2.63 to 2.74", "C65": "H72 1.13, H71 1.14, C66 1.46, Ru59 2.19, Ru63 2.31, Ru64 2.35", "C66": "H73 1.09, C65 1.46, C67 1.51, Ru59 2.14"}, "bader_charges_e": {"Ru59": 0.14, "C65": -0.32, "C66": -0.1, "sum over the atoms from the gas": -0.34}, "work_function_eV": 4.07, "dipole_e_Å": 0.61}}, "vibrations": {"method": "r²SCAN+rVV10, harmonic, with imaginary wavenumbers written as negative", "moving_atoms": "C6H12", "zero_point_energy_less_the_reactants_eV": -0.1, "wavenumbers_per_cm": [3097, 3073, 3044, 3023, 3005, 2979, 2940, 2889, 2872, 2677, 2626, 2474, 1477, 1456, 1447, 1443, 1415, 1391, 1382, 1365, 1318, 1293, 1277, 1272, 1247, 1191, 1167, 1145, 1124, 1089, 1064, 1058, 1027, 950, 897, 870, 845, 783, 724, 693, 546, 432, 404, 364, 333, 291, 256, 233, 193, 154, 102, 93, 61, 35]}, "positions_Å": "Ru59 4.03 5.44 12.39; Ru63 6.76 5.44 12.33; Ru64 5.39 7.81 12.33; C65 5.33 6.15 14.00; C66 4.20 5.40 14.53; C67 3.14 6.06 15.37; C68 1.80 5.34 15.38; C69 1.86 3.84 15.63; C70 0.49 3.20 15.70; H71 6.34 5.68 14.24; H72 5.36 7.24 14.31; H73 4.47 4.39 14.86; H74 3.51 6.10 16.41; H75 3.00 7.10 15.04; H76 1.28 5.51 14.40; H77 1.13 5.82 16.10; H78 2.42 3.65 16.55; H79 2.44 3.36 14.82; H80 -0.10 3.60 16.52; H81 -0.08 3.42 14.78; H82 0.55 2.12 15.80"}, "reactions": [{"sort": "scission of one of its C–H bonds", "equation": "BuCHCH₂ → C₆H₁₁* + H*, by C–H scission", "reacting_bonds": {"where_the_path's_search_began": "at a C bonded to one C and two H, with the molecule's H brought to a Ru atom bonded to nine Ru, and its C to a Ru atom bonded to nine Ru", "bonds_to_break": ["C65–H72"], "pairs_that_the_search_drew_together": ["H72–Ru59", "C65–Ru63"]}, "outcome": "One saddle was found on the path.", "values": [{"quantity": "barrier, from the bound molecule to the highest saddle", "eV": {"r²SCAN+rVV10": 0.26, "optB88-vdW": 0.32, "rev-vdW-DF2": 0.26, "RPBE": 0.28}, "agreement": "The slab's 3 methods with dispersion span 0.06 eV, or 23% of r²SCAN+rVV10's value."}, {"quantity": "energy of the highest saddle, from the reactants apart", "eV": {"r²SCAN+rVV10": -1.9, "optB88-vdW": -1.33, "rev-vdW-DF2": -1.5, "RPBE": 0.23}, "agreement": "The slab's 3 methods with dispersion agree on the sign, and span 0.57 eV, or 30% of r²SCAN+rVV10's value. RPBE, without dispersion, has the opposite sign to r²SCAN+rVV10."}, {"quantity": "reaction energy with all the products on the surface, from the reactants apart", "eV": {"r²SCAN+rVV10": -2.54, "optB88-vdW": -1.92, "rev-vdW-DF2": -2.1, "RPBE": -0.35}, "agreement": "The slab's 3 methods with dispersion agree on the sign, and span 0.62 eV, or 24% of r²SCAN+rVV10's value. RPBE, without dispersion, has the same sign as r²SCAN+rVV10."}], "states": [{"state": "the path's start", "is": "a minimum", "energy_eV": -2.15, "lengths_Å": {"C65–H72": 1.14, "H72–Ru59": 1.99, "C65–Ru63": 2.18}, "bonded_neighbours_Å": {"Ru59": "H72 1.99, C65 2.32, 9 Ru at 2.58 to 2.74", "Ru63": "C66 2.14, C65 2.18, 9 Ru at 2.63 to 2.74", "C65": "H71 1.13, H72 1.14, C66 1.46, Ru63 2.18, Ru59 2.32, Ru64 2.38", "H72": "C65 1.14, Ru59 1.99"}, "bader_charges_e": {"Ru59": 0.03, "Ru63": 0.14, "C65": -0.32, "H72": 0.01, "sum over the atoms from the gas": -0.35}, "work_function_eV": 4.08, "dipole_e_Å": 0.6, "other_bonds_since_the_reactants": "Ru59–C65, Ru63–C66 and Ru64–C65 formed"}, {"state": "the saddle", "is": "a saddle", "energy_eV": -1.9, "lengths_Å": {"C65–H72": 1.55, "H72–Ru59": 1.67, "C65–Ru63": 2.13}, "imaginary_wavenumber_per_cm": 837, "bonded_neighbours_Å": {"Ru59": "H72 1.67, C65 2.07, 9 Ru at 2.63 to 2.78", "Ru63": "C65 2.13, C66 2.18, 9 Ru at 2.62 to 2.78", "C65": "H71 1.16, C66 1.44, Ru59 2.07, Ru63 2.13, Ru64 2.24", "H72": "Ru59 1.67"}, "bader_charges_e": {"Ru59": 0.1, "Ru63": 0.15, "C65": -0.39, "H72": -0.04, "sum over the atoms from the gas": -0.46}, "work_function_eV": 4.12, "dipole_e_Å": 0.58, "other_bonds_since_the_reactants": "Ru63–C66, Ru64–C65 and Ru64–H71 formed"}, {"state": "the path's end", "is": "a minimum", "energy_eV": -2.54, "lengths_Å": {"C65–H72": 3.02, "H72–Ru59": 1.82, "C65–Ru63": 2.12}, "bonded_neighbours_Å": {"Ru59": "H72 1.82, C65 2.03, 9 Ru at 2.64 to 2.77", "Ru63": "C65 2.12, C66 2.21, 9 Ru at 2.60 to 2.77", "C65": "H71 1.19, C66 1.43, Ru59 2.03, Ru63 2.12, Ru64 2.20", "H72": "Ru59 1.82, Ru54 1.94, Ru55 1.95"}, "bader_charges_e": {"Ru59": 0.21, "Ru63": 0.15, "C65": -0.44, "H72": -0.28, "sum over the atoms from the gas": -0.77}, "work_function_eV": 4.2, "dipole_e_Å": 0.54, "other_bonds_since_the_reactants": "Ru54–H72, Ru55–H72, Ru59–C65, Ru63–C66, Ru64–C65 and Ru64–H71 formed"}], "vibrations_at_its_top": {"method": "r²SCAN+rVV10, harmonic, with imaginary wavenumbers written as negative", "moving_atoms": "C6H12Ru", "zero_point_energy_less_the_reactants_eV": -0.25, "wavenumbers_per_cm": [3093, 3076, 3054, 3017, 3007, 2961, 2955, 2898, 2719, 2696, 2297, 1855, 1481, 1473, 1460, 1447, 1417, 1391, 1375, 1364, 1315, 1289, 1264, 1234, 1200, 1193, 1179, 1110, 1065, 1062, 1031, 989, 907, 904, 867, 829, 759, 684, 597, 553, 481, 437, 404, 384, 301, 254, 252, 197, 182, 176, 167, 130, 119, 100, 54, 31, -840]}, "positions_Å": {"the saddle": "Ru59 3.99 5.43 12.40; Ru63 6.78 5.44 12.37; Ru64 5.40 7.81 12.34; C65 5.35 6.10 13.80; C66 6.36 5.36 14.51; C67 6.12 3.99 15.09; C68 7.39 3.20 15.34; C69 7.17 1.76 15.75; C70 8.47 1.00 15.98; H71 5.27 7.20 14.17; H72 3.95 5.51 14.06; H73 7.06 5.97 15.09; H74 5.57 4.09 16.04; H75 5.43 3.40 14.45; H76 8.01 3.72 16.09; H77 8.04 3.22 14.43; H78 6.59 1.26 14.95; H79 6.53 1.72 16.64; H80 9.09 1.03 15.08; H81 9.04 1.45 16.80; H82 8.28 -0.05 16.22", "the path's end": "Ru54 2.68 3.10 12.32; Ru55 1.33 5.46 12.32; Ru59 4.01 5.44 12.41; Ru63 6.78 5.44 12.35; Ru64 5.40 7.80 12.35; C65 5.35 6.12 13.76; C66 6.32 5.38 14.51; C67 6.08 4.00 15.06; C68 7.35 3.21 15.34; C69 7.12 1.76 15.72; C70 8.42 1.02 15.98; H71 5.33 7.25 14.12; H72 2.72 4.67 13.44; H73 7.02 5.97 15.11; H74 5.50 4.08 16.00; H75 5.39 3.42 14.41; H76 7.94 3.73 16.10; H77 8.01 3.24 14.44; H78 6.56 1.27 14.91; H79 6.47 1.72 16.60; H80 9.07 1.06 15.10; H81 8.97 1.47 16.81; H82 8.24 -0.03 16.21"}}], "rates": {"about": "Rates are by transition-state theory, from each named method's energies on r²SCAN+rVV10's structures, with a value for each temperature. The spread is the range of the methods' logarithms. rev-vdW-DF2 and optB88-vdW are close kin, so their agreement shows little. Gases are ideal, with their translation, rigid rotation, symmetry number and spin. Calculated vibrations are r²SCAN+rVV10's harmonic ones, of the whole molecule and of the surface's light atoms that it engages. A small imaginary one counts as real, and any under 50 cm⁻¹ is raised to that. Every site is taken to cover 0.2 nm², to match the calculated one, to ignore its neighbours and to trap each molecule that strikes it while it's empty. Desorption follows from that by detailed balance. “At once” marks a constant over kT/h, about 10¹³ s⁻¹, where this theory fails and no spread is given. A reaction's rate is how fast an unreacted site is converted for good, if that were its only reaction. A product can fall back until its by-product leaves, or until a further step uses it up, which is assumed to take a second. Only the time that a site spends unreacted is counted, so a rate can exceed that step's. An H atom that splits off an arriving molecule on a metal is assumed not to return. The rate includes the wait for a molecule, so it can't exceed the collisions, and methods that all reach that limit may still differ on the barrier. Tunnelling, other conformers and a weakly bound molecule's free gliding are left out, so the spread isn't the whole error. These are single steps on an ideal face, and not rates of growth.", "celsius": [150, 250, 350, 450], "gas_pressure_Pa": 10, "log10_collisions_with_a_site_per_second": [4.4, 4.4, 4.4, 4.3], "the_whole_molecule": {"vibrations": "calculated", "entropy_of_adsorption_J_per_mol_K_at_250_C_and_1_bar": -213, "desorption": {"log10_prefactor_per_second_at_250_C": 19.3, "arrhenius_activation_energy_eV_at_250_C": {"r²SCAN+rVV10": 2.22, "rev-vdW-DF2": 1.82, "optB88-vdW": 1.71}, "log10_rate_constant_per_second": {"r²SCAN+rVV10": [-7.1, -2.0, 1.4, 3.8], "rev-vdW-DF2": [-2.4, 1.7, 4.5, 6.5], "optB88-vdW": [-1.1, 2.8, 5.4, 7.3], "spread": [6.0, 4.8, 4.0, 3.5]}}, "log10_share_of_sites_taken_if_it_did_not_react": {"r²SCAN+rVV10": [0.0, 0.0, 0.0, -0.1], "rev-vdW-DF2": [0.0, 0.0, -0.4, -2.2], "optB88-vdW": [0.0, 0.0, -1.1, -3.0], "spread": [0.0, 0.0, 1.1, 2.9]}}, "reactions": [{"equation": "BuCHCH₂ → C₆H₁₁* + H*, by C–H scission", "note": "By r²SCAN+rVV10 at 450 °C its H could return within a second, so its rate holds only if that H is carried off.", "vibrations": "calculated", "over_its_transition_state_from_the_bound_molecule": {"log10_prefactor_per_second_at_250_C": 13.3, "arrhenius_activation_energy_eV_at_250_C": {"r²SCAN+rVV10": 0.15, "rev-vdW-DF2": 0.16, "optB88-vdW": 0.22}, "log10_rate_constant_per_second": {"r²SCAN+rVV10": [11.4, 11.8, 12.0, 12.2], "rev-vdW-DF2": [11.4, 11.8, 12.0, 12.2], "optB88-vdW": [10.7, 11.2, 11.5, 11.8], "spread": [0.7, 0.6, 0.5, 0.4]}}, "log10_reverse_rate_constant_per_second": {"r²SCAN+rVV10": [5.3, 6.8, 7.8, 8.6], "rev-vdW-DF2": [5.7, 7.1, 8.1, 8.8], "optB88-vdW": [5.8, 7.2, 8.2, 8.9], "spread": [0.5, 0.4, 0.4, 0.3]}, "log10_chance_that_a_colliding_molecule_reacts_before_it_leaves": {"r²SCAN+rVV10": [0.0, 0.0, 0.0, 0.0], "rev-vdW-DF2": [0.0, 0.0, 0.0, 0.0], "optB88-vdW": [0.0, 0.0, 0.0, 0.0], "spread": [0.0, 0.0, 0.0, 0.0]}, "log10_rate_per_site_per_second": {"r²SCAN+rVV10": [4.4, 4.4, 4.4, 4.3], "rev-vdW-DF2": [4.4, 4.4, 4.4, 4.3], "optB88-vdW": [4.4, 4.4, 4.4, 4.3], "spread": [0.0, 0.0, 0.0, 0.0]}}]}, "run_times": ["placing of the adsorbate's starts, by geometry alone: 4 s on 4 vCPUs (AMD EPYC).", "relaxations with a learned potential, and not DFT, 2 runs (82 atoms): 1 to 41 s each on one shared H100.", "anneals by molecular dynamics, and relaxations with a learned potential, and not DFT, 2 runs (82 atoms): 57 to 59 s each on one shared H100.", "search for poses with the learned potential PET-MAD-S 1.6.0 and D3 (82 atoms): 656 s on 16 vCPUs (Intel Xeon).", "r²SCAN+rVV10 relaxation, with the learned potential PET-MAD choosing the steps, 8 runs (64 to 82 atoms): 88 to 867 s each on 16 vCPUs (AMD EPYC, Intel Xeon).", "r²SCAN+rVV10 single point, with a search for lower electronic states, 6 runs (64 to 82 atoms): 658 to 1,950 s each on 16 vCPUs (AMD EPYC, Intel Xeon).", "r²SCAN+rVV10 relaxation of a molecule in the DFT code, with the learned potential PET-MAD choosing the steps (18 atoms): 25 s on 8 vCPUs (AMD EPYC).", "r²SCAN+rVV10 single point of a molecule in the DFT code, with a search for lower electronic states (18 atoms): 40 s on 8 vCPUs (AMD EPYC).", "search for the step's paths with the learned potential PET-MAD and D3(BJ) (82 atoms): 698 s on 16 vCPUs (Intel Xeon).", "r²SCAN+rVV10 search for saddles and their ends in the DFT code, with the learned potential PET-MAD choosing the steps (82 atoms): 4,303 s on 32 vCPUs (Intel Xeon).", "rev-vdW-DF2 single point of a molecule in the DFT code, with a search for lower electronic states (18 atoms): 18 s on 8 vCPUs (AMD EPYC).", "optB88-vdW single point of a molecule in the DFT code, with a search for lower electronic states (18 atoms): 20 s on 8 vCPUs (AMD EPYC).", "RPBE single point of a molecule in the DFT code, with a search for lower electronic states (18 atoms): 11 s on 8 vCPUs (AMD EPYC).", "rev-vdW-DF2 single point, with a search for lower electronic states, 2 runs (64 to 82 atoms): 237 to 439 s each on 16 vCPUs (AMD EPYC, Intel Xeon).", "optB88-vdW single point, with a search for lower electronic states, 2 runs (64 to 82 atoms): 221 to 728 s each on 16 vCPUs (AMD EPYC, Intel Xeon).", "RPBE single point, with a search for lower electronic states, 2 runs (64 to 82 atoms): 198 to 721 s each on 16 vCPUs (AMD EPYC).", "rev-vdW-DF2 single points on 3 structures in the DFT code, with a search for lower electronic states (82 atoms): 820 s on 16 vCPUs (AMD EPYC).", "optB88-vdW single points on 3 structures in the DFT code, with a search for lower electronic states (82 atoms): 2,458 s on 16 vCPUs (Intel Xeon).", "RPBE single points on 3 structures in the DFT code, with a search for lower electronic states (82 atoms): 2,290 s on 16 vCPUs (Intel Xeon).", "r²SCAN+rVV10 force constants by finite differences in the DFT code, 7 runs (64 to 82 atoms): 358 to 8,064 s each on 16 vCPUs (AMD EPYC, Intel Xeon).", "r²SCAN+rVV10 force constants by finite differences in the DFT code (18 atoms): 407 s on 8 vCPUs (AMD EPYC)."]}